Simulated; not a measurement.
{"formula": "Si3N4", "space_group": "P31c", "property": "point defect", "of": {"defect": "B on Si's site", "site": ["Si", "6c", 0.0863, 0.8329, 0.2921]}, "method": {"name": "r²SCAN supercell at one k-point, searched from several starting structures in PBEsol, corrected for its size, and set against HSE06's band edges", "program": "VASP 6.6.1, with our DFT code for the band edges and the permittivity, and pydefect 0.10.1 for the correction", "known_error": "Twenty-four acceptors' levels were 0.26 eV from measured ones on average, and mostly too deep, and localised holes were up to 0.8 eV too deep; formation energies were 0.5 eV off for Schottky and Frenkel pairs, nearly all in halides, and a like calculation of neutral oxygen vacancies was 0.8 eV off."}, "notes": ["The remaining notes are on the crystal's structure and ground state.", "The gap in r²SCAN is typically 20 to 30% too narrow, by our tests."], "caution": "Some of these results are doubtful; see the notes after them.", "values": {"host_band_gap_eV": 6.13, "stable_charges": [1, 0, -1], "transition_levels": [{"charges": "+1/0", "above_valence_band_eV": null, "below_conduction_band_eV": null}, {"charges": "0/-1", "above_valence_band_eV": 1.27, "below_conduction_band_eV": 4.87, "kind": "hole localised at the defect"}], "formation_energy_with_fermi_level_at_valence_band_top_eV": {"+1": null, "0": 3.0, "-1": 4.27}, "formation_energy_with_fermi_level_in_mid_gap_eV": 1.2, "growth_for_these_energies": {"favours_the_defect": "most", "chemical_potentials_from_elements_at_0_K_eV": {"B": -1.73, "Si": -1.61}, "in_equilibrium_with": ["N₂ gas at 1000 K and 1 bar", "solid BN from the Materials Project"]}, "unpaired_electrons": {"+1": 2, "0": 1, "-1": 0}, "capture_of_a_carrier": {"charge_before": 0, "captures": "electron", "zero_phonon_line_eV": 4.87, "relaxation_energy_eV": 0.77, "mean_phonon_energy_meV": 95, "huang_rhys_factor": 8.1, "classical_barrier_to_nonradiative_capture_eV": 5.44, "emission_peak_if_radiative_eV": 4.1, "emission_width_at_300_K_eV": 0.65}}, "structure": {"cell": {"a": 7.752, "c": 5.62}, "sites": [["Si", "6c", 0.082, 0.5125, 0], ["Si", "6c", 0.0863, 0.8329, 0.2921], ["N", "2a", 0, 0, 0.2927], ["N", "2b", "1/3", "2/3", 0.9444], ["N", "6c", 0.0034, 0.6852, 0.0386], ["N", "6c", 0.0455, 0.3902, 0.2727]], "relaxed_in": "r²SCAN", "starting_structure": "a calculated one from the Materials Project"}, "ground_state": {"method": "r²SCAN", "program": "our DFT code", "energy_above_hull_meV_per_atom": 0, "magnetic_order": "none"}, "notes_on_the_results": {"notes": ["Charges from +1 to −1 were calculated, in a supercell of 84 atoms whose images lie 9.6 Å apart. There, at one mean-value k-point, away from Γ, VASP relaxed 32 defect structures with PBEsol, and then, with r²SCAN, the best at each charge that the defect held. A relaxation stops, often at its first step in the second functional, once it is predicted to gain under 4 meV more in the first or 8 meV in the second, and that gain is counted. One that runs out of steps may have up to 50 meV left. The size correction (after Kumagai and Oba) uses a static permittivity of 7.6 to 7.8 by axis. Each of two sites of Si had its own search through the charges. The numbers here are for the site Si2, on which the defect costs least in r²SCAN, to within 0.05 eV, at a charge of 0.", "Aligned by the mean electrostatic potential, HSE06's valence-band top lies 0.70 eV below r²SCAN's, and its conduction-band bottom 0.10 eV above r²SCAN's, whose gap is 5.33 eV with the supercell's settings. Unless it is said below, a deep level stays put while those edges move, so its depth changes by that edge's shift.", "With r²SCAN, VASP also ran the states that are stable or nearly so in a larger supercell, of 168 atoms whose images lie 13.4 Å apart, but at a charge of +1, a carrier that was held in the first cell didn't stay localised there. So they all keep the first cell's energies, of which that state's is less sure than usual.", "At the level (0/−1) the hole is localised on a single N (one with 1 B and 2 Si neighbours). Its energy is taken from the orbital that it empties, in the distorted cell with that orbital filled, since r²SCAN would spread it out, and moves with the valence-band top from r²SCAN to HSE06.", "At a charge of −1, it has 4 N at 1.60 to 1.63 Å, where Si had 4 N at 1.73 Å. At a charge of +1, with two unpaired electrons and 50% of the atoms' spin on four N, it has 4 N at 1.59 to 1.63 Å, where Si had 4 N at 1.73 Å. At a charge of 0 the defect has the localised hole. 59% of its orbital is on one N, with 25% in all on two more N nearby. The first N's bond to B, of 1.61 Å, lengthens by 0.07 Å, and its 2 bonds to Si, of 1.72 Å, lengthen by 0.08 Å.", "At a charge of 0 the defect can capture an electron from the conduction-band bottom, which frees 4.87 eV. The atoms then move, by 1.0 amu^½ Å in mass-weighted distance, and give 0.77 eV to phonons, so the emission peaks at 4.10 eV. Of that relaxation, 0.23 eV is the correction for the cell's size, mostly for the ions' polarisation beyond it. The motion and its forces are only those within the cell. By the forces that set off that motion, the phonons' mean energy is 95 meV, and so the Huang–Rhys factor is 8.1. That makes the band 0.64 eV wide at half its height in the cold, and 0.65 eV at 300 K. The two states' parabolas cross 5.4 eV up, which is the classical barrier to capture without light. Any error in HSE06's gap passes into these energies. Stiff modes rule the phonons' mean energy, so the Huang–Rhys factor is a lower bound. The electron is taken from its band's edge, though by this method it first traps itself in this crystal, by 0.36 eV, which would lower the zero-phonon line by as much. In our tests in GaN, this method's emission peaks were 0.15 to 0.9 eV too low.", "The levels on the other site are only for information, and are from r²SCAN's energies, counted from HSE06's valence-band top. On Si1 it costs 0.16 eV more in mid-gap, and has (0/−1) at 1.19 eV.", "At a charge of +1 the second hole comes out 1.13 eV less deep than the first, but from plain r²SCAN, which tends to spread such carriers. So that charge may well lie lower, and its energy and levels aren't settled. By this method a hole also traps itself in the perfect crystal, by perhaps 0.29 eV, so no more than the rest of its depth binds it to the defect.", "These numbers aren't settled, and are only for information. With the Fermi level at the valence-band top, the formation energy came out at 2.86 eV at a charge of +1. Counted from the valence-band top, the runs put the level (+1/0) at 0.14 eV.", "N₂ is taken as no richer than at 1000 K and 1 bar, and all else is at 0 K. With the Fermi level less than 1.87 eV below the conduction-band bottom its energy is below zero, so it would form until it had pushed the Fermi level back.", "Each charge's spin was chosen in PBEsol, at a k-point that splits degenerate levels, so a higher one may be the true one. Only the nearest neighbours are listed, so longer bonds may be left out. An element's sites are numbered in the order in which the structure lists them. HSE06 often makes so wide a gap too narrow, by a few tenths of an eV or, in the widest, by over 2 eV, so levels may lie further from one edge or both than is given, and one just inside the true gap may be missed. The edges' error also passes into the formation energies of charged states, and of those with a shallow or localised carrier.", "Another form of this crystal is 3 meV per atom lower, so this one may be unstable to a distortion that this supercell can't hold."]}, "run_times": {"this_property": ["Our DFT code, r²SCAN single point (28 atoms, 36 k-points): 8 s on 4 vCPUs (AMD EPYC).", "Our DFT code, HSE06 single point with band energies (28 atoms, 24 k-points, bands at 1 k-point): 51 s on 16 vCPUs (AMD EPYC).", "Our DFT code, r²SCAN single point with band energies (28 atoms, 80 k-points, bands at 4 k-points): 10 s on 4 vCPUs (AMD EPYC).", "Our DFT code, r²SCAN DFPT Γ-point phonons, permittivity and Born charges with their ground state (28 atoms, 36 k-points, 36-point k-mesh for the density and further k-points of its own for the field's response): 52 s on 16 vCPUs (AMD EPYC).", "pydefect, finite-size charge corrections, 44 runs: 2 to 4 s each on 4 vCPUs, summing to 93 s.", "Its runs, timed or not, include those on the perfect crystal, and any on an element, but not those behind its hull of competing phases."]}}